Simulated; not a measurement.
{"formula": "Mn3Pd12Sb", "space_group": "P4/mmm", "property": "magnetic ground state among collinear orders", "method": {"name": "r²SCAN", "program": "dft", "known_error": "On metals of V to Ni other than oxides and halides in our tests, it told rightly whether a magnet has a net moment or is an antiferromagnet in 82 of 96, made strong magnets' net moments 14% too large on average, and gave moments to 13 of 22 that have no magnetic order. Its competing phases and elements may have used any of our builds. Put on one zero, their energies agreed within 0.13 meV per atom in nine of ten, but about one magnetic run in fifty ended in another state."}, "notes": ["The moments are spins alone, and a site's is that within a sphere whose radius is about 0.4 of its atom's shortest bond.", "A label such as Mn1 counts that element's sites, in the structure's order.", "The values with spin–orbit coupling rest on a further run, with no atom moved and the spins started along c. All the others leave it out.", "Moments that are too large can reverse the polarisation's sign, as they do in iron.", "In our tests r²SCAN made most magnetic metals' net moments too large, a few by over half. A weak moment can be several times too large, and even a large one may not be real."], "caution": "Some of these results are doubtful; see the notes after them.", "values": {"magnetic_order": "ferromagnetic", "kind_of_order_is_decided_in_this_method": false, "net_moment_μB_per_formula_unit": 14.8, "magnetisation_T": 0.71, "site_moments_μB": {"Mn1": 4.17, "Mn2": 4.2, "Pd1": 0.3, "Pd2": 0.04, "Pd3": 0.19, "Pd4": 0.26, "Pd5": 0.11}, "spin_polarisation_at_fermi_level_percent": -38, "with_spin_orbit": {"sizes_of_spin_moments_μB": {"Mn": 4.19, "Pd": {"from": 0.03, "to": 0.29}}, "net_spin_moment_μB_per_formula_unit": 14.69}, "without_it_on_the_same_k_points": {"sizes_of_spin_moments_μB": {"Mn": 4.19, "Pd": {"from": 0.03, "to": 0.3}}, "net_spin_moment_μB_per_formula_unit": 14.75}, "list_of_orders": [{"order": "parallel spins", "energy_meV_per_magnetic_atom": 0}, {"order": "spins opposed in none of the Mn1–Mn2 pairs at 3.83 Å, none of the Mn1–Mn1 pairs at 3.94 Å and all of the Mn2–Mn2 pairs at 7.97 Å", "energy_meV_per_magnetic_atom": 3.6}, {"order": "spins opposed in none of the Mn1–Mn2 pairs at 3.83 Å, 1/4 of the Mn1–Mn1 pairs at 3.94 Å and none of the Mn2–Mn2 pairs at 7.97 Å", "energy_meV_per_magnetic_atom": 12.4}, {"order": "spins opposed in all of the Mn1–Mn2 pairs at 3.83 Å, half of the Mn1–Mn1 pairs at 3.94 Å and all of the Mn2–Mn2 pairs at 7.97 Å", "energy_meV_per_magnetic_atom": 40}]}, "structure": {"cell": {"a": 3.945, "c": 15.621}, "sites": [["Mn", "1a", 0, 0, 0], ["Mn", "2g", 0, 0, 0.2449], ["Pd", "1c", 0.5, 0.5, 0], ["Pd", "1d", 0.5, 0.5, 0.5], ["Pd", "2h", 0.5, 0.5, 0.2466], ["Pd", "4i", 0, 0.5, 0.1227], ["Pd", "4i", 0, 0.5, 0.3703], ["Sb", "1b", 0, 0, 0.5]], "relaxed_in": "r²SCAN", "starting_structure": "a calculated one from the Alexandria database"}, "ground_state": {"method": "r²SCAN", "program": "dft", "energy_above_hull_meV_per_atom": 9}, "notes_on_the_results": {"notes": ["By their coarse meshes of k-points, the list's energies can be several meV off.", "The polarisation is averaged over about 0.1 eV, and is negative since it favours the minority spin.", "The magnetic order is undecided, since the lowest states are too close to rank with confidence. One of them has opposed spins and no net moment, and the values are for another.", "This is the lowest state found from 15 collinear starts. The list's distances and energies, per Mn, are from rougher runs with fewer k-points, on the structure relaxed from parallel spins. With the full k-points, and relaxed only where that promised a gain, the best other state lies within 0.1 meV per Mn of it. The list leaves out further states, from +16.7 up."]}}